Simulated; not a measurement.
{"formula": "Al4Sb3As", "space_group": "P-43m", "property": "a dopant's or impurity's charge states, levels and formation energy", "of": {"defect": "I on As's site"}, "series": ["Guests on As's site in Al4Sb3As (P-43m)", "I on As's site in different crystals"], "results": {"r²SCAN+rVV10": {"method": {"name": "r²SCAN+rVV10 supercell at one k-point, searched from several starting structures in PBEsol, corrected for its size, and set against HSE06's band edges, with the energies of the states that are stable or nearly so from a larger supercell of 96 atoms at four k-points", "program": "VASP 6.6.1 for the supercells and the alignment of the band edges, and our DFT code for the host's permittivities, gap in HSE06 and competing phases, with our own scripts for the search, the relaxations and the size correction", "known_error": "As it's run here, against 16 measured levels of s and p elements on a site (12 in Si or Ge), this method was 0.09 eV off on average, or 7% of the gap (34% at worst), where guessing mid-gap is 31% off. That passed our mark. It gave no value for 2 more. The tests of the method as it's run here weren't blind: the calculation, and our rules for which values count, were refined after results on those cases had been seen, though nothing was fitted to them. Formation energies were checked only for 8 interstitial 3d metals in Si, and were 0.43 eV (16%) from measured ones on average, and mostly too low.", "formation_energies": "They are VASP's, all lowered by 0.07 eV, which is our DFT code's difference from it on single points at a charge of +2, each with its own elements. That is because VASP's PAW files here are lighter."}, "values": {"host_band_gap_in_HSE06_eV": 1.42, "stable_charges": [2, 1, 0], "further_charges_may_be_stable": true, "transition_levels": [{"charges": "+2/+1", "above_valence_band_eV": 1.16, "below_conduction_band_eV": 0.26}, {"charges": "+1/0", "above_valence_band_eV": 1.32, "below_conduction_band_eV": 0.11}], "formation_energy_with_fermi_level_at_valence_band_top_eV": {"+2": 0.16, "+1": 1.32, "0": 2.64}, "formation_energy_with_fermi_level_in_mid_gap_eV": 1.58, "growth_for_these_energies": {"favours_the_defect": "most", "chemical_potentials_from_elements_at_0_K_eV": {"I": -1.06, "As": -1.22}, "in_equilibrium_with": ["the phases into which the crystal would decompose, in its place", "elemental Al", "I₂ gas at 1000 K and 1 bar", "solid AlAs from the Materials Project"]}, "unpaired_electrons": {"+2": 0, "+1": 1, "0": 0}, "capture_of_a_carrier": {"check_of_the_relaxation_energy": {"method": "r²SCAN+rVV10 in VASP, on its own structures, corrected for each cell's size", "in_the_first_supercell_at_one_k_point_eV": 0.58, "in_96_atoms_with_four_k_points_eV": 0.55}, "charge_before": 1, "captures": "hole", "zero_phonon_line_eV": 1.16, "relaxation_energy_eV": 0.58, "mean_phonon_energy_meV": 13, "huang_rhys_factor": 45.2, "classical_barrier_to_nonradiative_capture_eV": 0.14, "emission_peak_if_radiative_eV": 0.58, "emission_width_at_300_K_eV": 0.41}}, "bader_charges": {"method": "Bader's partition of r²SCAN+rVV10's density in our DFT code, on VASP's structures and spins, in units of e. They are usually much smaller than formal charges.", "by_the_cell's_charge": {"+2": {"guest": -0.79, "atom_that_it_replaces": -2.03, "nearest_neighbours": [{"element": "Al", "count": 4, "mean_charge": 1.84, "in_the_perfect_crystal": 1.91}]}, "+1": {"guest": -0.79, "atom_that_it_replaces": -2.03, "nearest_neighbours": [{"element": "Al", "count": 3, "mean_charge": 1.85, "in_the_perfect_crystal": 1.91}]}, "0": {"guest": -0.8, "atom_that_it_replaces": -2.03, "nearest_neighbours": [{"element": "Al", "count": 3, "mean_charge": 1.82, "in_the_perfect_crystal": 1.91}]}}}, "second_code": {"method": "Our DFT code repeated the stable states in r²SCAN+rVV10 as single points on VASP's structures and spins, with its own PAW files and its own energies of the elements. It then searched each for a lower electronic state, with the spin free and the atoms held. The structures, the band edges, any change in a larger supercell and any hydrogen-like estimate are taken from the first calculation, so those aren't checked.", "levels_above_valence_band": {"(+2/+1)": {"VASP_eV": 1.16, "dft_eV": 1.18, "difference_as_percent_of_the_gap": 1.5}, "(+1/0)": {"VASP_eV": 1.32, "dft_eV": 1.35, "difference_as_percent_of_the_gap": 2.4}}, "formation_energy_from_the_elements_in_mid_gap": {"VASP_eV": 1.81, "dft_eV": 1.74, "difference_as_percent": -4.1}, "search_by_charge": {"+2": "It found no state more than 0.05 eV lower.", "+1": "It found no state more than 0.05 eV lower.", "0": "It found no state more than 0.05 eV lower."}}, "g0w0": {"method": "Our DFT code ran G₀W₀ from r²SCAN, without spin–orbit coupling, on the host's own cell, with a k-mesh of 4×4×4, and on the defect's closed shells, with the supercell's 48 sites and one k-point. A closed shell's quasiparticle gives the level with the atoms held, and our own code corrects that for the cell's size, taking its charge as a point. VASP's energy of the relaxation that follows is added where an electron leaves, and subtracted where one arrives. A level that takes several electrons at once is the mean of its steps. These levels weren't converged in the cell's size or checked against measurements, and a d or f level can depend strongly on the functional from which G₀W₀ starts.", "host's_gap_eV": 1.66, "levels": {"(+2/+1)": {"r²SCAN+rVV10's_level_as_percent_of_HSE06's_gap": 81, "G₀W₀'s_level_above_its_valence_band_eV": 1.28, "as_percent_of_its_gap": 77, "steps": [{"from_charge": 2, "to_charge": 1, "G₀W₀'s_level_with_the_atoms_held_eV": 1.43, "r²SCAN+rVV10's_relaxation_energy_eV": 0.18, "change_in_a_larger_supercell_eV": 0.04}]}, "(+1/0)": {"r²SCAN+rVV10's_level_as_percent_of_HSE06's_gap": 92, "G₀W₀'s_level_above_its_valence_band_eV": 1.37, "as_percent_of_its_gap": 82, "steps": [{"from_charge": 0, "to_charge": 1, "G₀W₀'s_level_with_the_atoms_held_eV": 1.09, "r²SCAN+rVV10's_relaxation_energy_eV": 0.24, "change_in_a_larger_supercell_eV": 0.04}]}}}}, "HSE06": {"method": {"name": "HSE06 supercell at one k-point, with the atoms relaxed from where r²SCAN+rVV10 left them after a search in PBEsol, and corrected for its size, with r²SCAN+rVV10's changes of energy in a larger supercell of 96 atoms at four k-points", "program": "Our DFT code, after the semilocal runs in VASP 6.6.1, with our own scripts for the search, the relaxations and the size correction", "known_error": "As it's run here, against 18 measured levels of s and p elements on a site (13 in Si or Ge), this method was 0.08 eV off on average, or 9% of the gap (36% at worst), and mostly too high, where guessing mid-gap is 32% off. That passed our mark. The tests of the method as it's run here weren't blind: the calculation, and our rules for which values count, were refined after results on those cases had been seen, though nothing was fitted to them."}, "values": {"host_band_gap_eV": 1.42, "stable_charges": [2, 1, 0], "further_charges_may_be_stable": true, "transition_levels": [{"charges": "+2/+1", "above_valence_band_eV": 1.16, "below_conduction_band_eV": 0.26}, {"charges": "+1/0", "above_valence_band_eV": 1.25, "below_conduction_band_eV": 0.18}], "capture_of_a_carrier": {"check_of_the_relaxation_energy": {"method": "r²SCAN+rVV10 in VASP, on its own structures, corrected for each cell's size", "in_the_first_supercell_at_one_k_point_eV": 0.58, "in_96_atoms_with_four_k_points_eV": 0.55}, "charge_before": 1, "captures": "hole", "zero_phonon_line_eV": 1.16, "relaxation_energy_eV": 0.57, "mean_phonon_energy_meV": 13, "huang_rhys_factor": 42.3, "classical_barrier_to_nonradiative_capture_eV": 0.15, "emission_peak_if_radiative_eV": 0.59, "emission_width_at_300_K_eV": 0.41}}}, "DD-RSH-CAM": {"method": {"name": "DD-RSH-CAM supercell at one k-point, with the atoms relaxed from where r²SCAN+rVV10 left them after a search in PBEsol, and corrected for its size, with r²SCAN+rVV10's changes of energy in a larger supercell of 96 atoms at four k-points", "program": "Our DFT code, after the semilocal runs in VASP 6.6.1, with our own scripts for the search, the relaxations and the size correction", "known_error": "As it's run here, against 16 measured levels of s and p elements on a site (13 in Si or Ge), this method was 0.10 eV off on average, or 10% of the gap (42% at worst), and mostly too high, where guessing mid-gap is 31% off. That passed our mark. It gave no value for 2 more. The tests of the method as it's run here weren't blind: the calculation, and our rules for which values count, were refined after results on those cases had been seen, though nothing was fitted to them."}, "values": {"host_band_gap_eV": 1.47, "stable_charges": [2, 1, 0], "further_charges_may_be_stable": true, "transition_levels": [{"charges": "+2/+1", "above_valence_band_eV": 1.17, "below_conduction_band_eV": 0.31}, {"charges": "+1/0", "above_valence_band_eV": 1.21, "below_conduction_band_eV": 0.26}], "capture_of_a_carrier": {"check_of_the_relaxation_energy": {"method": "r²SCAN+rVV10 in VASP, on its own structures, corrected for each cell's size", "in_the_first_supercell_at_one_k_point_eV": 0.58, "in_96_atoms_with_four_k_points_eV": 0.55}, "charge_before": 1, "captures": "hole", "zero_phonon_line_eV": 1.17, "relaxation_energy_eV": 0.56, "mean_phonon_energy_meV": 13, "huang_rhys_factor": 43.5, "classical_barrier_to_nonradiative_capture_eV": 0.16, "emission_peak_if_radiative_eV": 0.61, "emission_width_at_300_K_eV": 0.4}}}}, "agreement": "The functionals r²SCAN+rVV10, HSE06 and DD-RSH-CAM agree that this defect can turn positive (a donor level), and that it is stable at a charge of +2, +1 and 0. A level counts here however deep it is, and needn't dope the crystal. Further charges may be stable in each. Of the levels that can be compared, (+1/0) differs most: r²SCAN+rVV10, HSE06 and DD-RSH-CAM put it 93%, 88% and 82% of the way up their gaps, and differ by 11% of the gap. These results aren't independent: the hybrids start from r²SCAN+rVV10's structures and spins, or from each other's, and try no other charge, and r²SCAN+rVV10 takes HSE06's band edges.", "formation_energy_from_the_elements_in_mid_gap": {"about": "The guest comes from its element at 0 K, and any atom that it replaces returns to its own, so no compound limits their chemical potentials. The Fermi level is in the middle of HSE06's gap, and each method has its own lowest charge there. The elements have r²SCAN's structures and magnetic orders in each method, but for weak moments and moves worth under 0.05 eV, and any change that r²SCAN found in a larger supercell is added in each. Unless it's noted otherwise, the r²SCAN and rev-vdW-DF2 values are VASP's, shifted by our DFT code's difference from it on single points in r²SCAN. The HSE06 value comes from the same code and supercells as its levels, with no dispersion forces. The rev-vdW-DF2 value comes from single points in VASP on r²SCAN's structures and spins, at each charge within 0.5 eV of the lowest in r²SCAN. HSE06's and rev-vdW-DF2's formation energies haven't been checked against measurements.", "r²SCAN+rVV10": {"program": "VASP, shifted towards our DFT code", "charge": 2, "energy_eV": 1.74}, "HSE06": {"program": "our DFT code", "charge": 2, "energy_eV": 1.81, "by_charge_with_fermi_level_at_valence_band_top_eV": {"+2": 0.39, "+1": 1.55, "0": 2.79}}, "rev-vdW-DF2": {"program": "VASP, shifted towards our DFT code", "charge": 2, "energy_eV": 1.7}, "agreement": {"on_the_sign": "they agree", "spread_eV": 0.11, "spread_as_percent_of_the_mean_size": 6}}, "explaining_quantities": {"about": "These are for the first supercell, and the charges that came out stable, except those whose energy is only an estimate. Each functional relaxes from the last one's structure, and stops once it's predicted to gain under 8 meV more (16 in r²SCAN, after its first step), so distances may be a few hundredths of an Å off its own minimum, or still the last one's. One k-point can split bonds that should be equal, by as much as 6% for a soft centre in a narrow gap, and so a splitting of that size doesn't show a real distortion. A guest's move off its site may be false too. Orbitals are Kohn–Sham ones at the supercell's one k-point, which misses the band edges, and count from that functional's own valence-band top with no correction for the cell's charge, so they aren't transition levels. The nearest atoms needn't all be bonded.", "host_band_edges_on_r²SCAN+rVV10's_structure_with_the_mean_potentials_aligned": {"r²SCAN+rVV10": {"valence_band_top_eV": 0.0, "conduction_band_bottom_eV": 1.13}, "HSE06": {"valence_band_top_eV": -0.26, "conduction_band_bottom_eV": 1.17}}, "host_static_permittivity_in_r²SCAN_principal_values": [11.3, 11.3, 11.3], "r²SCAN+rVV10": {"moments_and_shares": "within VASP's atomic spheres", "nearest_atoms_of_the_replaced_atom_Å": {"Al": [2.51, 2.51, 2.51, 2.51]}, "by_charge": {"+2": {"no_atom_moved_in_this_functional": true, "nearest_atoms_Å": {"Al": [2.93, 2.94, 2.94, 2.98]}, "guest_off_its_site_Å": 0.02, "largest_move_of_a_host_atom_Å": 0.45, "the_cell's_moment_μB": 0, "highest_filled_orbital": {"eV": -0.65, "percent_on_the_guest": 1}, "lowest_empty_orbital": {"eV": 1.36, "percent_on_the_guest": 8}}, "+1": {"nearest_atoms_Å": {"Al": [2.85, 2.85, 2.87, 4.12]}, "guest_off_its_site_Å": 0.03, "largest_move_of_a_host_atom_Å": 1.58, "the_cell's_moment_μB": 1, "moment_on_the_guest_μB": 0.0, "highest_filled_orbital": {"eV": 0.65, "percent_on_the_guest": 2}, "lowest_empty_orbital": {"eV": 1.31, "percent_on_the_guest": 3}}, "0": {"nearest_atoms_Å": {"Al": [2.84, 2.85, 2.89], "Sb": [4.23]}, "guest_off_its_site_Å": 0.05, "largest_move_of_a_host_atom_Å": 2.09, "the_cell's_moment_μB": 0, "highest_filled_orbital": {"eV": 0.83, "percent_on_the_guest": 1}, "lowest_empty_orbital": {"eV": 1.56, "percent_on_the_guest": 8}}}}, "HSE06": {"moments_and_shares": "Hirshfeld's and Voronoi's, in our DFT code", "nearest_atoms_of_the_replaced_atom_Å": {"Al": [2.51, 2.51, 2.51, 2.51]}, "by_charge": {"+2": {"no_atom_moved_in_this_functional": true, "nearest_atoms_Å": {"Al": [2.93, 2.95, 2.95, 2.98]}, "guest_off_its_site_Å": 0.02, "largest_move_of_a_host_atom_Å": 0.45, "the_cell's_moment_μB": 0, "highest_filled_orbital": {"eV": -0.69, "percent_on_the_guest": 1}, "lowest_empty_orbital": {"eV": 1.71, "percent_on_the_guest": 4}}, "+1": {"nearest_atoms_Å": {"Al": [2.85, 2.85, 2.87, 4.14]}, "guest_off_its_site_Å": 0.07, "largest_move_of_a_host_atom_Å": 1.56, "the_cell's_moment_μB": 1, "moment_on_the_guest_μB": 0.01, "highest_filled_orbital": {"eV": 0.81, "percent_on_the_guest": 1}, "lowest_empty_orbital": {"eV": 1.62, "percent_on_the_guest": 2}}, "0": {"nearest_atoms_Å": {"Al": [2.84, 2.85, 2.89], "Sb": [4.27]}, "guest_off_its_site_Å": 0.08, "largest_move_of_a_host_atom_Å": 2.05, "the_cell's_moment_μB": 0, "highest_filled_orbital": {"eV": 0.94, "percent_on_the_guest": 1}, "lowest_empty_orbital": {"eV": 1.9, "percent_on_the_guest": 4}}}}, "DD-RSH-CAM": {"moments_and_shares": "Hirshfeld's and Voronoi's, in our DFT code", "nearest_atoms_of_the_replaced_atom_Å": {"Al": [2.51, 2.51, 2.51, 2.51]}, "by_charge": {"+2": {"no_atom_moved_in_this_functional": true, "nearest_atoms_Å": {"Al": [2.93, 2.95, 2.95, 2.98]}, "guest_off_its_site_Å": 0.02, "largest_move_of_a_host_atom_Å": 0.45, "the_cell's_moment_μB": 0, "highest_filled_orbital": {"eV": -0.69, "percent_on_the_guest": 1}, "lowest_empty_orbital": {"eV": 1.75, "percent_on_the_guest": 4}}, "+1": {"nearest_atoms_Å": {"Al": [2.84, 2.85, 2.86, 4.13]}, "guest_off_its_site_Å": 0.06, "largest_move_of_a_host_atom_Å": 1.56, "the_cell's_moment_μB": 1, "moment_on_the_guest_μB": 0.01, "highest_filled_orbital": {"eV": 0.77, "percent_on_the_guest": 1}, "lowest_empty_orbital": {"eV": 1.65, "percent_on_the_guest": 2}}, "0": {"nearest_atoms_Å": {"Al": [2.84, 2.84, 2.88], "Sb": [4.25]}, "guest_off_its_site_Å": 0.07, "largest_move_of_a_host_atom_Å": 2.06, "the_cell's_moment_μB": 0, "highest_filled_orbital": {"eV": 0.87, "percent_on_the_guest": 1}, "lowest_empty_orbital": {"eV": 1.94, "percent_on_the_guest": 4}}}}}, "structure": {"host": {"relaxed_in": "r²SCAN+rVV10", "relaxed_by": "our DFT code", "cell": {"a": 6.035}, "sites": [["Al", "4e", 0.2401, 0.2401, 0.2401], ["Sb", "3c", 0, 0.5, 0.5], ["As", "1a", 0, 0, 0]], "starting_structure": "an ordered model of a disordered alloy, made by putting other elements into a structure from the Materials Project or the Crystallography Open Database and relaxing it with the learned potential PET-OMat"}, "defect_in_r²SCAN+rVV10": {"supercell_vectors_Å": [[-6.035, -6.035, 6.035], [-6.035, 6.035, 6.035], [-6.035, 0.0, -12.07]], "the_16_nearest_atoms_from_the_guest_by_charge_Å": {"+2": [["Al", 1.7, -1.68, -1.69], ["Al", -1.7, -1.69, 1.7], ["Al", -1.7, 1.71, -1.69], ["Al", 1.72, 1.72, 1.71], ["Sb", -0.05, -3.04, -3.06], ["Sb", 0.06, -3.04, 3.07], ["Sb", -3.07, -3.05, -0.05], ["Sb", 3.07, -3.04, 0.06], ["Sb", 3.07, 0.07, -3.05], ["Sb", -3.06, 0.07, 3.06], ["Sb", -3.06, -0.04, -3.06], ["Sb", 0.05, 3.07, -3.06], ["Sb", 3.07, -0.04, 3.07], ["Sb", -3.07, 3.07, 0.06], ["Sb", -0.04, 3.08, 3.08], ["Sb", 3.08, 3.08, -0.05]], "+1": [["Al", 1.66, 1.66, 1.62], ["Al", -1.62, 1.66, -1.66], ["Al", 1.66, -1.65, -1.66], ["Al", -2.38, -2.38, 2.37], ["Sb", 3.03, -0.05, 3.05], ["Sb", -3.05, -0.05, -3.03], ["Sb", -3.06, 3.03, 0.04], ["Sb", 3.05, 0.07, -3.04], ["Sb", -0.03, 3.03, 3.07], ["Sb", -0.05, -3.07, -3.04], ["Sb", -3.06, 0.06, 3.05], ["Sb", 3.04, -3.07, 0.04], ["Sb", 0.07, 3.05, -3.07], ["Sb", 0.05, -3.06, 3.07], ["Sb", 3.07, 3.05, -0.07], ["Sb", -3.07, -3.06, -0.05]], "0": [["Al", 1.67, 1.67, 1.59], ["Al", -1.6, 1.66, -1.68], ["Al", 1.68, -1.66, -1.67], ["Sb", -3.01, -2.98, 0.02], ["Sb", -0.02, -2.99, 3.0], ["Sb", -3.02, -0.02, 3.02], ["Sb", -3.04, 3.0, 0.05], ["Sb", 3.03, -0.06, 3.03], ["Sb", -3.04, -0.07, -3.03], ["Sb", -0.03, 3.01, 3.07], ["Sb", 3.05, 0.1, -3.04], ["Sb", 0.13, 3.04, -3.06], ["Sb", -0.05, -3.08, -3.04], ["Sb", 3.07, 3.05, -0.12], ["Sb", 3.04, -3.08, 0.04], ["Al", -2.68, -2.67, 2.67]]}}}, "notes": {"on all the methods": ["Charges from +2 to 0 were calculated, in a supercell of 48 atoms whose images lie 10.5 Å apart. There, at one mean-value k-point, away from Γ, VASP relaxed 47 defect structures with PBEsol, and then, with r²SCAN+rVV10, the best at each charge that the defect held. A relaxation stops, often at its first step in the second functional, once it is predicted to gain under 4 meV more in the first or 8 meV in the second (16 after its first step), and that gain is counted. One that runs out of steps may have up to 50 meV left. The size correction (after Kumagai and Oba) uses a static permittivity of 11.3. Of the structures in PBEsol, 28 began from random distortions, at charges of +2, +1 and 0. Where PBEsol left other forms near the best there, the lowest few were relaxed in r²SCAN+rVV10 too. Last, two in PBEsol began from the best structure of a nearby charge. That stage, with its finds carried to nearby charges, lowered the first supercell's own state by 0.08 eV at +1 and 0.12 eV at 0. Since the first supercell's size can decide between close structures, one more of them, at a charge of 0, was relaxed in r²SCAN+rVV10 in a larger one too. No clearly lower state came of that.", "No run was made at a negative charge, since the search stops where PBEsol shows no level of the defect's own for more electrons, so such a state isn't ruled out.", "Only the nearest neighbours are listed, so longer bonds may be left out.", "Every value leaves out spin–orbit coupling, which in r²SCAN+rVV10 narrows the host's gap by 0.18 eV (16%).", "The host was relaxed with its symmetry kept. On a coarser k-mesh that both codes took, VASP's gap with the supercell's PAW files differs from our DFT code's in HSE06 by +0.018 eV (+1.3%), and in DD-RSH-CAM by +0.088 eV (+6.0%). The conduction-band bottom is set by our DFT code's gap, so depths below it from VASP's cells would change by as much against VASP's own.", "DD-RSH-CAM's share of exact exchange comes from the electronic permittivity in r²SCAN, and wasn't made self-consistent. Fitted to the screening in the random-phase approximation on r²SCAN's bands, its inverse range is 1.16 Å⁻¹.", "The search can still miss a lower structure. In 91 settled defects of a random sample, twelve further random starting structures at each charge that they held lowered the least energy at some Fermi level by over 0.1 eV in 11, in r²SCAN's first supercell. The median of those falls was 0.4 eV (17% of the gap), and the largest 1.9 eV. Counting unstable charges too, 27 of 424 states fell by over 0.1 eV. This record's values include no such further random structures.", "At a charge of +1 and 0, the stage with random starts replaced the search's earlier state, for a gain of under 0.5 eV. That earlier state may not have gone on to any larger supercell or hybrid, where it could be the lower. ", "To scale any error here, 0.1 eV is 7% of this crystal's gap in HSE06. The tests and other runs of ours that the methods' notes cite mostly used earlier builds of the programs."], "on r²SCAN+rVV10": ["Aligned by the mean electrostatic potential, HSE06's valence-band top lies 0.26 eV below r²SCAN+rVV10's, and its conduction-band bottom 0.04 eV above r²SCAN+rVV10's, whose gap is 1.13 eV with the supercell's settings. Unless it is said below, a deep level stays put while those edges move, so its depth changes by that edge's shift.", "With r²SCAN+rVV10, VASP also relaxed the states that are stable or nearly so in a larger supercell, of 96 atoms whose images lie 14.8 Å apart, and corrected them likewise. That changed their energies by −0.06 eV at +2, −0.03 eV at +1 and +0.01 eV at 0. In that cell they and the perfect crystal were last relaxed with four k-points in place of one, which by itself changed their energies by up to 0.09 eV. The results include those changes, while the structures and the relaxation that follows a capture are the first cell's. Any other charge takes the change of the nearest one that was repeated. Counting from the valence-band top, the first cell alone gave (+2/+1) at 1.12 eV; (+1/0) at 1.28 eV.", "At a charge of +2, it has 4 Al at 2.93 to 2.98 Å, where As had 4 Al at 2.51 Å. At a charge of +1, with one unpaired electron and 40% of the atoms' spin on one Al, it has 3 Al at 2.86 Å, where As had 4 Al at 2.51 Å (of which 1 Al is now 4.12 Å away), and one Al atom has moved 1.6 Å away from the defect's site. At a charge of 0, it has 3 Al at 2.84 to 2.89 Å, where As had 4 Al at 2.51 Å (of which 1 Al is now 4.63 Å away), and one Al atom has moved 2.1 Å away from the defect's site.", "These energies put the crystal 26 meV per atom above its competing phases of other formulas, which is within the functional's error, so it is taken as level with them, which narrows the chemical potentials' range or fixes them.", "At a charge of +1 the defect can capture a hole from the valence-band top, which frees 1.16 eV. The atoms then move, by 6.3 amu^½ Å in mass-weighted distance, and give 0.58 eV to phonons, so the emission peaks at 0.58 eV. By the forces that set off that motion, the phonons' mean energy is 13 meV, and so the Huang–Rhys factor is 45. That makes the band 0.20 eV wide at half its height in the cold, and 0.41 eV at 300 K. The two states' parabolas cross 0.14 eV up, which is the classical barrier to capture without light. Any error in HSE06's gap passes into these energies. Stiff modes rule the phonons' mean energy, so the Huang–Rhys factor is a lower bound. In our tests of an earlier version of this method in GaN, emission peaks were 0.15 to 0.9 eV too low, or 4 to 26% of its gap.", "I₂ is taken as no richer than at 1000 K and 1 bar, and all else is at 0 K.", "The supercell's shape and volume were held, and the strain around this I reaches its images, so the formation energies may be too high or too low.", "The charge +1 is stable by only 0.08 eV, which is within this method's error, so it may not be stable at all.", "The chemical potentials rest on energies at 0 K in r²SCAN+rVV10, by our DFT code, of the elements, the host and any competing phases, each relaxed within its symmetry and searched for lower magnetic states in small cells. Those phases were picked from lists of known and predicted crystals by earlier calculations and learned potentials' estimates, so one may have been missed. Unmeasured cells that seem to be only the host with a little of the guest weren't counted."], "on HSE06": ["Our DFT code then relaxed the perfect cell and three of the defect's structures in HSE06, on the same lattice but without dispersion forces. The perfect cell's atoms moved by up to 0.01 Å, which gained 0.00 eV, and the defect's structures were given the same moves beforehand. The valence-band top and the gap of 1.42 eV are HSE06's by our DFT code for the crystal's own cell, whose atoms were relaxed likewise, but on a k-mesh and with its symmetry kept. That hardly changed the gap.", "At each structure's end our DFT code searched for a lower electronic state, with the net spin free. The atoms were held in that search, so it can miss a state that is lower only once they have moved. For the states that count it found none more than 0.03 eV lower.", "With r²SCAN+rVV10, VASP also relaxed the states that are stable or nearly so in a larger supercell, of 96 atoms whose images lie 14.8 Å apart, and corrected them likewise. That changed their energies by −0.06 eV at +2, −0.03 eV at +1 and +0.01 eV at 0. In that cell they and the perfect crystal were last relaxed with four k-points in place of one, which by itself changed their energies by up to 0.09 eV. HSE06 wasn't run in that cell, and its energies at those charges are given the same changes. Any other charge takes the change of the nearest one that was repeated.", "As the Fermi level rises through the gap, the defect's charge goes from +2 to +1, then 0. (+2/+1) lies 1.16 eV above the valence-band top and 0.26 eV below the conduction-band bottom. (+1/0) lies 1.25 eV above the valence-band top and 0.18 eV below the conduction-band bottom. No negative state was found to be stable in the gap.", "Counting from the valence-band top, the study from r²SCAN+rVV10's energies, in the same gap, has (+2/+1) at 1.16 eV; (+1/0) at 1.32 eV.", "At a charge of +2, it has 4 Al at 2.93 to 2.98 Å, where As had 4 Al at 2.52 Å. At a charge of +1, with one unpaired electron, it has 3 Al at 2.85 Å, where As had 4 Al at 2.52 Å (of which 1 Al is now 4.14 Å away), and one Al atom has moved 1.6 Å away from the defect's site. At a charge of 0, it has 3 Al at 2.84 to 2.89 Å, where As had 4 Al at 2.52 Å (of which 1 Al is now 4.64 Å away), and one Al atom has moved 2.1 Å away from the defect's site.", "The defect's own relaxation in HSE06 gained 0.00 eV at +2, 0.01 eV at +1 and 0.01 eV at 0.", "At a charge of +1 the defect can capture a hole from the valence-band top, which frees 1.16 eV. The atoms then move, by 6.2 amu^½ Å in mass-weighted distance, and give 0.57 eV to phonons, so the emission peaks at 0.59 eV. By the forces that set off that motion, the phonons' mean energy is 13 meV, and so the Huang–Rhys factor is 42. That makes the band 0.21 eV wide at half its height in the cold, and 0.41 eV at 300 K. The two states' parabolas cross 0.15 eV up, which is the classical barrier to capture without light. Any error in HSE06's gap passes into these energies. Stiff modes rule the phonons' mean energy, so the Huang–Rhys factor is a lower bound. This hybrid's light, as it's calculated here, wasn't checked against measurement.", "The charge +1 is stable by only 0.05 eV, which is within this method's error, so it may not be stable at all."], "on DD-RSH-CAM": ["Our DFT code then relaxed the perfect cell and three of the defect's structures in DD-RSH-CAM, on the same lattice but without dispersion forces. The perfect cell's atoms hardly moved. The valence-band top and the gap of 1.47 eV are DD-RSH-CAM's by our DFT code for the crystal's own cell, whose atoms were relaxed likewise, but on a k-mesh and with its symmetry kept. That hardly changed the gap. DD-RSH-CAM's share of exact exchange falls from 100% at short range to 10% at long range, which is the inverse of the crystal's electronic permittivity, and is half way between at 0.4 Å.", "At each structure's end our DFT code searched for a lower electronic state, with the net spin free. The atoms were held in that search, so it can miss a state that is lower only once they have moved. For the states that count it found none more than 0.03 eV lower.", "With r²SCAN+rVV10, VASP also relaxed the states that are stable or nearly so in a larger supercell, of 96 atoms whose images lie 14.8 Å apart, and corrected them likewise. That changed their energies by −0.06 eV at +2, −0.03 eV at +1 and +0.01 eV at 0. In that cell they and the perfect crystal were last relaxed with four k-points in place of one, which by itself changed their energies by up to 0.09 eV. DD-RSH-CAM wasn't run in that cell, and its energies at those charges are given the same changes. Any other charge takes the change of the nearest one that was repeated.", "As the Fermi level rises through the gap, the defect's charge goes from +2 to +1, then 0. (+2/+1) lies 1.17 eV above the valence-band top and 0.31 eV below the conduction-band bottom. (+1/0) lies 1.21 eV above the valence-band top and 0.26 eV below the conduction-band bottom. No negative state was found to be stable in the gap.", "Counting from the valence-band top, the study from r²SCAN+rVV10's energies, in HSE06's gap of 1.4 eV, has (+2/+1) at 1.16 eV; (+1/0) at 1.32 eV. That puts (+2/+1) 0.26 eV and (+1/0) 0.11 eV below HSE06's conduction-band bottom.", "At a charge of +2, it has 4 Al at 2.93 to 2.98 Å, where As had 4 Al at 2.51 Å. At a charge of +1, with one unpaired electron, it has 3 Al at 2.85 Å, where As had 4 Al at 2.51 Å (of which 1 Al is now 4.13 Å away), and one Al atom has moved 1.6 Å away from the defect's site. At a charge of 0, it has 3 Al at 2.84 to 2.88 Å, where As had 4 Al at 2.51 Å (of which 1 Al is now 4.63 Å away), and one Al atom has moved 2.1 Å away from the defect's site.", "The defect's own relaxation in DD-RSH-CAM gained 0.00 eV at +2, 0.01 eV at +1 and 0.01 eV at 0.", "At a charge of +1 the defect can capture a hole from the valence-band top, which frees 1.17 eV. The atoms then move, by 6.3 amu^½ Å in mass-weighted distance, and give 0.56 eV to phonons, so the emission peaks at 0.61 eV. By the forces that set off that motion, the phonons' mean energy is 13 meV, and so the Huang–Rhys factor is 44. That makes the band 0.20 eV wide at half its height in the cold, and 0.40 eV at 300 K. The two states' parabolas cross 0.16 eV up, which is the classical barrier to capture without light. Any error in DD-RSH-CAM's gap passes into these energies. Stiff modes rule the phonons' mean energy, so the Huang–Rhys factor is a lower bound. This hybrid's light, as it's calculated here, wasn't checked against measurement.", "The charge +1 is stable by only 0.02 eV, which is within this method's error, so it may not be stable at all."]}, "run_times": ["HSE06 single point, with a search for lower states, in our DFT code, 2 runs (48 atoms): 87 to 104 s each on 8 vCPUs (AMD EPYC, Intel Xeon).", "HSE06 relaxation, with a search for lower states, in our DFT code (48 atoms): 15 s on one H200.", "HSE06 band edges of the host in our DFT code (8 atoms): 7 s on 16 vCPUs (AMD EPYC).", "HSE06 relaxation of the host's own cell in our DFT code (8 atoms): 12 s on 8 vCPUs (Intel Xeon).", "HSE06 band edges of the host in our DFT code (8 atoms): 7 s on 8 vCPUs (AMD EPYC).", "HSE06 relaxation, with a search for lower states, in our DFT code, 3 runs (48 atoms): 123 to 326 s each on 8 vCPUs (AMD EPYC, Intel Xeon).", "DD-RSH-CAM single point, with a search for lower states, in our DFT code, 2 runs (48 atoms): 124 to 137 s each on 8 vCPUs (AMD EPYC, Intel Xeon).", "DD-RSH-CAM relaxation, with a search for lower states, in our DFT code, 4 runs (48 atoms): 78 to 477 s each on 8 vCPUs (AMD EPYC, Intel Xeon).", "DD-RSH-CAM band edges of the host in our DFT code (8 atoms): 8 s on 16 vCPUs (AMD EPYC).", "DD-RSH-CAM relaxation of the host's own cell in our DFT code (8 atoms): 22 s on 8 vCPUs (Intel Xeon).", "DD-RSH-CAM band edges of the host in our DFT code (8 atoms): 44 s on 8 vCPUs (Intel Xeon).", "HSE06 single point of a reference in our DFT code, 2 runs (2 to 4 atoms): 17 to 28 s each on 8 vCPUs (AMD EPYC).", "r²SCAN+rVV10 single point, with a search for lower states, in our DFT code, 4 runs (48 atoms): 36 to 99 s each on 8 vCPUs (AMD EPYC, Intel Xeon).", "r²SCAN+rVV10 single point of a reference in our DFT code, 2 runs (2 to 4 atoms): 7 to 8 s each on 8 vCPUs (Intel Xeon).", "G₀W₀ of the host in our DFT code (8 atoms): 25 s on 16 vCPUs (Intel Xeon).", "G₀W₀ of a doped supercell in our DFT code, 2 runs (48 atoms): 52 to 59 s each on 16 vCPUs (Intel Xeon)."]}